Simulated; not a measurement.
{"material": "PdGe on AlGaN₂(10-10)", "family": "contacts to nitride semiconductors", "design": {"semiconductor": "AlGaN2", "face": "(10-10)", "contact": "PdGe"}, "name": "PdGe on AlGaN₂(10-10)", "semiconductor": "AlGaN2", "semiconductor_face": "(10-10)", "contact": "PdGe", "contact_structure": "MnP type", "contact_space_group": "Pnma", "spin": "none, so any magnetic order is left out", "terminating_element": null, "segregated_element": null, "method": "Periodic cells of alternating semiconductor and contact, each with two interfaces and its own orientation of the contact, which takes the strain. The learned potential PET-MAD chose each cell's endings and arrangement. Our DFT code then relaxed all but the semiconductor's middle in r²SCAN (PAW, 480 eV). A barrier joins r²SCAN's Fermi level to the bulk's HSE06 band edges through the electrostatic potential in that middle, with spin–orbit coupling in the valence edge. It is the named face's, and the interface energy is the mean of that face's and the opposite one's. The interface energy is against the bulk semiconductor and the strained contact, whose strain energy is the learned potential's, at the chemical potentials given, which are in the middle of any range that is left free, and against the pure element for any added atoms. That with no reservoir has each cell at the potentials that favour it least, of those that the two crystals allow with the difference between the two mixed elements held as given. A relaxation has settled once its forces are under 0.12 eV/Å and the next step promises under 0.03 eV, or once they are under 0.35 eV/Å and two steps have gained under 0.03 eV.", "check_against_measurements": {"summary": "This method failed its comparison with measurements on such contacts. Against published electron barriers of 13 contacts on GaN and AlN, it was 1.16 eV off (root mean square), though studies of n-type and p-type layers differ by more than that among themselves. Within one study, the difference between two contacts was 1.00 eV off, which is worse than the 0.42 eV of predicting none. AlGaN₂, BN, most compounds and interface energies are unchecked. That comparison came before the search was made to favour stoichiometric faces, and a rerun of most of its cases was still worse than predicting none. The calculated gaps of GaN and AlN are 3.15 and 5.61 eV, against a measured 3.43 (Liu et al., MRS Proceedings) and 6.02 (Physical Review B 82, 075208, 2010). So these values are this method's, and aren't known to be a real contact's.", "properties": {}}, "notes": ["this face is nonpolar, but the ordered crystal's two sides differ, so the barrier is one side's, and is rough, as the potential's slope in the semiconductor's middle is followed in a straight line to the face", "every interface is clean and at 0 K; the search lets the outer 3 to 4 Å of each crystal mix, which for a reactive metal can take up most or all of the contact, as that may be only 11 Å thick", "the search is short and can miss the lowest arrangement, and the barriers have no image lowering or band bending", "the k-mesh is shifted to leave out the zone's centre, so states at a band's very edge aren't sampled; a negative barrier means that the Fermi level lies in the band, and its size is rough", "VASP supplied the band edges' small steps from the k-mesh to the true extrema, and the spin–orbit shift", "the two mixed elements' chemical potentials differ as the energies of formation of AlN and GaN do, or as nearly as the contact allows", "in choosing the cells, any more or less N than a stoichiometric face has was priced at whichever end of the semiconductor's range of chemical potentials favours it least", "AlGaN₂ is an ordered crystal, which stands for the alloy with equal parts"], "electron_barrier_eV": 2.1, "hole_barrier_eV": 2.08, "hse06_band_gap_eV": 4.18, "interface_energy_J_per_m2": 1.9, "interface_energy_with_no_reservoir_J_per_m2": 2.13, "values_are": "means over the cells", "cells_without_a_result": 0, "barrier_standard_error_eV": 0.16, "barrier_standard_error_is": "from the 0.27 eV by which such a contact's cells usually scatter", "chemical_potentials_against_the_elements_eV": {"Al": -2.6, "Ga": -0.65, "N": -0.65, "Pd": -0.42, "Ge": -0.42}, "cells": [{"contact_face": "(001)", "contact_strains_percent": [5.4, -1.3], "area_angstrom2": 64.1, "formula": "Al36Ga36Ge22N72Pd24", "electron_barrier_eV": 2.03, "hole_barrier_eV": 2.15, "interface_energy_J_per_m2": 1.8, "rough_electron_barrier_at_the_opposite_face_eV": 1.76, "k_mesh": [4, 4, 1], "largest_force_eV_per_angstrom": 0.103, "relaxation_settled": true, "thickest_mixed_layer_angstrom": 0.0, "contact_atoms": 46, "contact_atoms_over_3.6_angstrom_from_the_semiconductors": 29, "structure_from_the_learned_potential": {"lattice_angstrom": [[3.145, 5.098, 0.0], [-9.436, 5.098, 0.0], [2.016, -4.242, 36.644]], "species": ["Ge", "Ge", "Ge", "Ge", "Ge", "Ge", "Pd", "Pd", "Pd", "Pd", "Pd", "Pd", "Ge", "Ge", "Al", "N", "N", "N", "Al", "Al", "N", "Al", "Ga", "N", "N", "Ga", "Ga", "N", "N", "Ga", "N", "Al", "Al", "N", "N", "N", "Al", "Al", "N", "N", "N", "N", "Ga", "Ga", "Ga", "Ga", "Al", "N", "Al", "N", "Al", "N", "Al", "N", "Ga", "N", "Ga", "N", "Ga", "N", "Ga", "N", "Al", "N", "Al", "N", "Al", "N", "Al", "N", "Ga", "N", "Ga", "N", "Ga", "N", "Ga", "N", "Al", "N", "Al", "N", "Al", "N", "Al", "N", "Ga", "N", "Ga", "N", "Ga", "N", "Ga", "N", "Al", "N", "Al", "N", "Al", "N", "Al", "N", "Ga", "N", "Ga", "N", "Ga", "N", "Ga", "N", "Al", "N", "Al", "N", "Al", "N", "Al", "N", "Ga", "N", "Ga", "N", "Ga", "N", "Ga", "N", "Al", "Al", "Al", "Al", "N", "N", "N", "N", "N", "N", "N", "Ga", "N", "Ga", "Ga", "Ga", "Al", "Al", "Al", "N", "N", "N", "N", "Al", "N", "Ga", "N", "N", "N", "Ga", "Ga", "Ga", "Ge", "Ge", "Pd", "Pd", "Pd", "Pd", "Pd", "Ge", "Ge", "Ge", "Pd", "Ge", "Ge", "Pd", "Pd", "Pd", "Pd", "Pd", "Pd", "Ge", "Ge", "Ge", "Ge", "Ge", "Ge", "Ge", "Pd", "Pd", "Pd", "Pd", "Pd", "Pd"], "cartesian_positions_angstrom": [[-5.134, 7.54, -16.029], [1.13, 4.138, -15.622], [-1.555, 6.264, -15.692], [-1.603, 2.93, -14.552], [-7.865, 6.474, -14.775], [-4.898, 3.99, -14.696], [-4.299, 9.161, -14.287], [-0.601, 7.099, -13.505], [2.475, 5.611, -13.92], [-5.461, 6.23, -13.749], [-2.808, 5.032, -13.854], [0.536, 3.294, -13.418], [-6.406, 8.384, -13.108], [-3.148, 7.379, -13.04], [-6.277, 5.075, -11.391], [0.022, 3.249, -11.299], [-3.187, 3.115, -11.433], [-3.144, 8.263, -11.334], [3.127, 5.202, -11.264], [-0.004, 5.092, -11.278], [-6.269, 8.41, -11.214], [-3.159, 4.969, -11.291], [-1.591, 2.573, -10.526], [-7.827, 5.718, -10.492], [1.554, 5.723, -10.428], [-1.548, 7.603, -10.431], [-7.872, 7.678, -10.418], [-1.602, 5.648, -10.44], [-4.728, 5.651, -10.454], [-4.719, 7.613, -10.405], [-1.582, 3.196, -8.658], [-7.85, 5.108, -8.621], [1.568, 5.112, -8.596], [-4.721, 3.195, -8.631], [1.576, 3.218, -8.608], [-4.708, 8.31, -8.624], [-1.579, 5.078, -8.598], [-4.724, 5.081, -8.6], [0.009, 0.584, -7.734], [-3.153, 5.671, -7.72], [-6.289, 5.682, -7.725], [-0.009, 5.675, -7.717], [-3.14, 2.541, -7.719], [-0.01, 2.552, -7.722], [-3.142, 7.634, -7.705], [-6.288, 7.651, -7.704], [-3.145, 5.102, -5.89], [-3.146, 3.209, -5.91], [-0.001, 5.103, -5.89], [-0.003, 3.209, -5.909], [-6.291, 5.106, -5.893], [-3.145, 8.31, -5.906], [0.003, 0.012, -5.897], [-6.289, 8.313, -5.902], [-4.718, 2.55, -4.994], [-1.573, 5.681, -4.994], [-1.573, 2.55, -4.994], [1.573, 5.681, -4.994], [-4.718, 7.647, -4.994], [-4.718, 5.681, -4.994], [1.573, 2.55, -4.994], [-7.864, 5.681, -4.994], [-1.573, 5.109, -3.178], [-1.573, 3.217, -3.178], [1.573, 5.109, -3.178], [1.573, 3.217, -3.178], [-4.718, 5.109, -3.178], [-4.718, 3.217, -3.178], [-7.864, 5.109, -3.178], [-4.718, 8.314, -3.178], [-3.145, 2.55, -2.27], [0.0, 5.681, -2.27], [0.0, 2.55, -2.27], [0.0, 0.584, -2.27], [-3.145, 7.647, -2.27], [-3.145, 5.681, -2.27], [-6.291, 7.647, -2.27], [-6.291, 5.681, -2.27], [0.0, 5.109, -0.454], [0.0, 3.217, -0.454], [0.0, 0.012, -0.454], [-6.291, 8.314, -0.454], [-3.145, 5.109, -0.454], [-3.145, 3.217, -0.454], [-6.291, 5.109, -0.454], [-3.145, 8.314, -0.454], [-1.573, 2.55, 0.454], [1.573, 5.681, 0.454], [1.573, 2.55, 0.454], [-7.864, 5.681, 0.454], [-4.718, 2.55, 0.454], [-1.573, 5.681, 0.454], [-4.718, 7.647, 0.454], [-4.718, 5.681, 0.454], [1.573, 5.109, 2.27], [1.573, 3.217, 2.27], [-7.864, 5.109, 2.27], [-4.718, 8.314, 2.27], [-1.573, 5.109, 2.27], [-1.573, 3.217, 2.27], [-4.718, 5.109, 2.27], [-4.718, 3.217, 2.27], [0.0, 2.55, 3.178], [0.0, 0.584, 3.178], [-6.291, 7.647, 3.178], [-6.291, 5.681, 3.178], [-3.145, 2.55, 3.178], [0.0, 5.681, 3.178], [-3.145, 7.647, 3.178], [-3.145, 5.681, 3.178], [0.0, 0.012, 4.994], [-6.291, 8.314, 4.994], [-6.291, 5.109, 4.994], [-3.145, 8.314, 4.994], [0.0, 5.109, 4.994], [0.0, 3.217, 4.994], [-3.145, 5.109, 4.994], [-3.145, 3.217, 4.994], [1.571, 2.551, 5.898], [-7.861, 5.686, 5.899], [-4.718, 7.648, 5.895], [-4.72, 5.684, 5.902], [-1.572, 2.554, 5.9], [1.571, 5.687, 5.895], [-4.716, 2.556, 5.901], [-1.573, 5.689, 5.897], [1.572, 5.105, 7.692], [-1.577, 5.119, 7.698], [-4.719, 5.118, 7.712], [-7.851, 5.113, 7.705], [-4.721, 8.317, 7.723], [-1.568, 3.222, 7.734], [1.563, 3.212, 7.735], [-4.708, 3.22, 7.738], [0.003, 5.685, 8.6], [-3.145, 5.699, 8.604], [-0.003, 0.584, 8.583], [-3.149, 7.662, 8.618], [-6.285, 5.682, 8.628], [-3.132, 2.557, 8.634], [-6.292, 7.63, 8.611], [-0.006, 2.538, 8.636], [-0.014, 5.076, 10.373], [-6.265, 10.176, 10.36], [-3.162, 5.163, 10.416], [-3.159, 8.368, 10.455], [-6.311, 8.298, 10.451], [-0.023, 3.192, 10.518], [-3.099, 3.268, 10.482], [-6.28, 5.155, 10.486], [-1.557, 5.792, 11.172], [-4.716, 2.702, 11.311], [-7.899, 5.665, 11.255], [1.572, 5.643, 11.219], [-4.691, 5.757, 11.301], [-7.86, 7.558, 11.373], [-4.724, 7.657, 11.332], [-1.588, 2.523, 11.448], [1.725, 4.851, 12.974], [-1.568, 5.846, 13.054], [-5.224, 9.96, 13.272], [-1.884, 8.195, 13.856], [-4.092, 6.127, 13.559], [-0.387, 3.996, 14.121], [-7.203, 7.627, 13.95], [-2.942, 4.114, 14.674], [-6.266, 5.192, 14.481], [-0.011, 1.593, 14.747], [0.698, 6.912, 13.904], [-5.715, 9.07, 15.498], [-3.086, 6.891, 15.709], [-1.879, 4.799, 16.849], [-5.547, 6.735, 16.287], [0.773, 3.164, 16.648], [-4.0, 2.58, 16.686], [-6.678, 4.063, 16.917], [-0.413, 0.454, 17.137], [0.435, 5.567, 16.014], [-4.342, 4.932, 17.698], [-7.491, 6.392, 17.874], [-1.544, 2.558, 17.809], [-1.144, 6.311, 18.828], [-4.605, 7.659, 18.677], [1.68, 3.998, 18.896], [-5.387, 3.331, 19.432], [-8.512, 4.877, 19.637], [-1.788, 1.215, 19.956], [-3.6, 5.751, 19.981], [-6.535, 7.318, 20.274], [-0.791, 4.083, 19.779]]}, "structure_relaxed_in_r2scan": {"lattice_angstrom": [[3.145, 5.098, 0.0], [-9.436, 5.098, 0.0], [1.871, -4.319, 36.581]], "species": ["Ge", "Ge", "Ge", "Ge", "Ge", "Ge", "Pd", "Pd", "Pd", "Pd", "Pd", "Pd", "Ge", "Ge", "Al", "N", "N", "N", "Al", "Al", "N", "Al", "Ga", "N", "N", "Ga", "Ga", "N", "N", "Ga", "N", "Al", "Al", "N", "N", "N", "Al", "Al", "N", "N", "N", "N", "Ga", "Ga", "Ga", "Ga", "Al", "N", "Al", "N", "Al", "N", "Al", "N", "Ga", "N", "Ga", "N", "Ga", "N", "Ga", "N", "Al", "N", "Al", "N", "Al", "N", "Al", "N", "Ga", "N", "Ga", "N", "Ga", "N", "Ga", "N", "Al", "N", "Al", "N", "Al", "N", "Al", "N", "Ga", "N", "Ga", "N", "Ga", "N", "Ga", "N", "Al", "N", "Al", "N", "Al", "N", "Al", "N", "Ga", "N", "Ga", "N", "Ga", "N", "Ga", "N", "Al", "N", "Al", "N", "Al", "N", "Al", "N", "Ga", "N", "Ga", "N", "Ga", "N", "Ga", "N", "Al", "Al", "Al", "Al", "N", "N", "N", "N", "N", "N", "N", "Ga", "N", "Ga", "Ga", "Ga", "Al", "Al", "Al", "N", "N", "N", "N", "Al", "N", "Ga", "N", "N", "N", "Ga", "Ga", "Ga", "Ge", "Ge", "Pd", "Pd", "Pd", "Pd", "Pd", "Ge", "Ge", "Ge", "Pd", "Ge", "Ge", "Pd", "Pd", "Pd", "Pd", "Pd", "Pd", "Ge", "Ge", "Ge", "Ge", "Ge", "Ge", "Ge", "Pd", "Pd", "Pd", "Pd", "Pd", "Pd"], "cartesian_positions_angstrom": [[-5.028, 7.669, -15.955], [1.149, 4.213, -15.618], [-1.466, 6.354, -15.669], [-1.604, 2.939, -14.581], [-7.848, 6.573, -14.739], [-4.817, 4.017, -14.635], [-4.236, 9.285, -14.18], [-0.509, 7.089, -13.44], [2.492, 5.684, -13.897], [-5.395, 6.296, -13.772], [-2.724, 5.082, -13.812], [0.476, 3.462, -13.409], [-6.436, 8.438, -13.146], [-3.075, 7.409, -13.057], [-6.283, 5.072, -11.418], [0.018, 3.286, -11.254], [-3.189, 3.12, -11.37], [-3.137, 8.26, -11.333], [3.116, 5.226, -11.297], [-0.012, 5.129, -11.288], [-6.275, 8.417, -11.246], [-3.154, 4.975, -11.304], [-1.581, 2.585, -10.504], [-7.83, 5.721, -10.495], [1.557, 5.732, -10.408], [-1.555, 7.604, -10.409], [-7.873, 7.689, -10.431], [-1.612, 5.653, -10.409], [-4.734, 5.652, -10.458], [-4.726, 7.614, -10.434], [-1.581, 3.199, -8.625], [-7.854, 5.11, -8.644], [1.568, 5.113, -8.605], [-4.726, 3.201, -8.607], [1.582, 3.218, -8.602], [-4.711, 8.309, -8.636], [-1.581, 5.08, -8.595], [-4.729, 5.089, -8.615], [0.012, 0.584, -7.73], [-3.16, 5.676, -7.714], [-6.294, 5.684, -7.725], [-0.008, 5.677, -7.708], [-3.142, 2.541, -7.713], [-0.004, 2.551, -7.723], [-3.15, 7.637, -7.708], [-6.287, 7.65, -7.712], [-3.148, 5.103, -5.895], [-3.146, 3.21, -5.899], [-0.001, 5.102, -5.893], [-0.0, 3.208, -5.902], [-6.293, 5.108, -5.901], [-3.147, 8.311, -5.901], [0.003, 0.012, -5.903], [-6.287, 8.311, -5.9], [-4.718, 2.55, -4.994], [-1.573, 5.681, -4.994], [-1.573, 2.55, -4.994], [1.573, 5.681, -4.994], [-4.718, 7.647, -4.994], [-4.718, 5.681, -4.994], [1.573, 2.55, -4.994], [-7.864, 5.681, -4.994], [-1.573, 5.109, -3.178], [-1.573, 3.217, -3.178], [1.573, 5.109, -3.178], [1.573, 3.217, -3.178], [-4.718, 5.109, -3.178], [-4.718, 3.217, -3.178], [-7.864, 5.109, -3.178], [-4.718, 8.314, -3.178], [-3.145, 2.55, -2.27], [0.0, 5.681, -2.27], [0.0, 2.55, -2.27], [0.0, 0.584, -2.27], [-3.145, 7.647, -2.27], [-3.145, 5.681, -2.27], [-6.291, 7.647, -2.27], [-6.291, 5.681, -2.27], [0.0, 5.109, -0.454], [0.0, 3.217, -0.454], [0.0, 0.012, -0.454], [-6.291, 8.314, -0.454], [-3.145, 5.109, -0.454], [-3.145, 3.217, -0.454], [-6.291, 5.109, -0.454], [-3.145, 8.314, -0.454], [-1.573, 2.55, 0.454], [1.573, 5.681, 0.454], [1.573, 2.55, 0.454], [-7.864, 5.681, 0.454], [-4.718, 2.55, 0.454], [-1.573, 5.681, 0.454], [-4.718, 7.647, 0.454], [-4.718, 5.681, 0.454], [1.573, 5.109, 2.27], [1.573, 3.217, 2.27], [-7.864, 5.109, 2.27], [-4.718, 8.314, 2.27], [-1.573, 5.109, 2.27], [-1.573, 3.217, 2.27], [-4.718, 5.109, 2.27], [-4.718, 3.217, 2.27], [0.0, 2.55, 3.178], [0.0, 0.584, 3.178], [-6.291, 7.647, 3.178], [-6.291, 5.681, 3.178], [-3.145, 2.55, 3.178], [0.0, 5.681, 3.178], [-3.145, 7.647, 3.178], [-3.145, 5.681, 3.178], [0.0, 0.012, 4.994], [-6.291, 8.314, 4.994], [-6.291, 5.109, 4.994], [-3.145, 8.314, 4.994], [0.0, 5.109, 4.994], [0.0, 3.217, 4.994], [-3.145, 5.109, 4.994], [-3.145, 3.217, 4.994], [1.571, 2.551, 5.904], [-7.862, 5.689, 5.89], [-4.718, 7.649, 5.902], [-4.718, 5.687, 5.892], [-1.572, 2.555, 5.907], [1.571, 5.69, 5.888], [-4.715, 2.556, 5.91], [-1.571, 5.69, 5.893], [1.571, 5.11, 7.693], [-1.57, 5.124, 7.704], [-4.714, 5.122, 7.71], [-7.854, 5.117, 7.704], [-4.717, 8.321, 7.719], [-1.566, 3.227, 7.732], [1.563, 3.217, 7.729], [-4.7, 3.222, 7.738], [0.009, 5.696, 8.604], [-3.138, 5.708, 8.588], [-0.007, 0.594, 8.572], [-3.145, 7.668, 8.629], [-6.284, 5.691, 8.6], [-3.126, 2.566, 8.655], [-6.289, 7.636, 8.617], [-0.004, 2.546, 8.646], [-0.004, 5.094, 10.393], [-6.27, 10.187, 10.359], [-3.156, 5.182, 10.413], [-3.149, 8.383, 10.442], [-6.316, 8.306, 10.438], [-0.012, 3.206, 10.505], [-3.085, 3.283, 10.496], [-6.273, 5.17, 10.463], [-1.555, 5.815, 11.171], [-4.71, 2.723, 11.327], [-7.892, 5.672, 11.212], [1.584, 5.671, 11.241], [-4.691, 5.802, 11.241], [-7.856, 7.557, 11.378], [-4.719, 7.706, 11.381], [-1.561, 2.564, 11.495], [1.752, 4.83, 12.976], [-1.622, 5.847, 13.066], [-5.151, 9.754, 13.2], [-1.94, 8.191, 13.832], [-4.177, 6.121, 13.51], [-0.45, 3.86, 13.932], [-7.208, 7.603, 13.909], [-2.978, 4.1, 14.63], [-6.296, 5.189, 14.509], [-0.0, 1.496, 14.696], [0.65, 6.872, 13.902], [-5.719, 9.021, 15.468], [-3.118, 6.828, 15.688], [-1.938, 4.785, 16.858], [-5.588, 6.745, 16.337], [0.804, 3.102, 16.575], [-3.976, 2.517, 16.602], [-6.634, 4.024, 16.83], [-0.481, 0.428, 17.074], [0.37, 5.467, 15.924], [-4.379, 4.893, 17.671], [-7.59, 6.273, 17.851], [-1.574, 2.523, 17.796], [-1.161, 6.321, 18.77], [-4.582, 7.714, 18.639], [1.628, 4.012, 18.837], [-5.406, 3.338, 19.425], [-8.68, 4.872, 19.672], [-1.916, 1.251, 20.004], [-3.635, 5.767, 19.93], [-6.59, 7.261, 20.115], [-0.792, 4.072, 19.698]]}}, {"contact_face": "(100)", "contact_strains_percent": [0.1, -4.5], "area_angstrom2": 64.1, "formula": "Al36Ga36Ge24N72Pd30", "electron_barrier_eV": 2.22, "hole_barrier_eV": 1.97, "interface_energy_J_per_m2": 1.97, "rough_electron_barrier_at_the_opposite_face_eV": 2.11, "k_mesh": [4, 4, 1], "largest_force_eV_per_angstrom": 0.086, "relaxation_settled": true, "thickest_mixed_layer_angstrom": 0.0, "contact_atoms": 54, "contact_atoms_over_3.6_angstrom_from_the_semiconductors": 37, "structure_from_the_learned_potential": {"lattice_angstrom": [[6.291, 0.0, 0.0], [0.0, 10.195, 0.0], [1.532, 4.221, 38.48]], "species": ["Pd", "Pd", "Pd", "Pd", "Pd", "Pd", "Ge", "Ge", "Ge", "Ge", "Ge", "Ge", "Pd", "Pd", "Pd", "Pd", "Pd", "Pd", "N", "N", "N", "N", "Al", "Al", "Al", "Al", "Ga", "Ga", "Ga", "Ga", "N", "N", "N", "N", "N", "N", "Al", "N", "Al", "N", "Al", "Al", "N", "N", "N", "N", "Ga", "Ga", "Ga", "Ga", "Al", "N", "Al", "N", "Al", "N", "Al", "N", "Ga", "N", "Ga", "N", "Ga", "N", "Ga", "N", "Al", "N", "Al", "N", "Al", "N", "Al", "N", "Ga", "N", "Ga", "N", "Ga", "N", "Ga", "N", "Al", "N", "Al", "N", "Al", "N", "Al", "N", "Ga", "N", "Ga", "N", "Ga", "N", "Ga", "N", "Al", "N", "Al", "N", "Al", "N", "Al", "N", "Ga", "N", "Ga", "N", "Ga", "N", "Ga", "N", "Al", "N", "Al", "N", "Al", "N", "Al", "N", "Ga", "N", "Ga", "N", "Ga", "N", "Ga", "N", "Al", "Al", "Al", "Al", "N", "N", "N", "N", "N", "N", "Ga", "Ga", "N", "N", "Ga", "Ga", "N", "N", "Al", "Al", "N", "N", "Al", "Al", "N", "Ga", "N", "Ga", "N", "Ga", "N", "Ga", "Pd", "Pd", "Pd", "Pd", "Pd", "Pd", "Ge", "Ge", "Ge", "Ge", "Ge", "Ge", "Pd", "Pd", "Pd", "Pd", "Pd", "Pd", "Ge", "Ge", "Ge", "Ge", "Ge", "Ge", "Pd", "Pd", "Pd", "Pd", "Pd", "Pd", "Ge", "Ge", "Ge", "Ge", "Ge", "Ge"], "cartesian_positions_angstrom": [[0.384, 0.419, -16.371], [2.819, 5.522, -16.36], [0.444, 7.283, -16.332], [0.426, 3.737, -16.329], [2.82, 8.944, -16.21], [2.783, 2.056, -16.217], [5.117, 2.129, -15.194], [5.375, 5.509, -15.157], [5.219, 8.885, -15.116], [2.001, 3.856, -14.348], [1.914, 7.139, -14.286], [2.026, 0.392, -14.215], [5.936, 0.466, -13.598], [3.549, 5.536, -13.586], [6.008, 3.722, -13.483], [3.501, 8.753, -13.405], [5.959, 7.13, -13.328], [3.467, 2.193, -13.329], [6.286, 8.25, -11.411], [3.154, 3.148, -11.362], [6.276, 3.284, -11.365], [3.16, 8.395, -11.307], [6.259, 5.133, -11.239], [3.168, 10.234, -11.22], [6.283, 10.105, -11.212], [3.147, 5.013, -11.208], [1.588, 7.652, -10.525], [1.542, 2.555, -10.524], [4.709, 7.654, -10.474], [4.746, 2.559, -10.47], [1.56, 0.598, -10.439], [1.574, 5.693, -10.442], [4.742, 0.606, -10.386], [4.693, 5.7, -10.383], [1.573, 8.304, -8.664], [1.566, 3.208, -8.666], [1.576, 10.195, -8.597], [4.721, 8.307, -8.633], [1.567, 5.1, -8.599], [4.721, 3.21, -8.632], [4.721, 10.194, -8.57], [4.716, 5.098, -8.569], [3.142, 0.584, -7.712], [0.002, 5.682, -7.709], [3.136, 5.679, -7.709], [0.008, 0.582, -7.707], [3.138, 2.552, -7.736], [0.007, 7.649, -7.73], [3.141, 7.648, -7.729], [0.005, 2.55, -7.724], [3.144, 0.008, -5.891], [3.144, 8.308, -5.91], [3.143, 5.104, -5.891], [3.143, 3.209, -5.912], [0.003, 0.006, -5.89], [0.002, 8.307, -5.909], [0.002, 5.106, -5.89], [0.001, 3.211, -5.907], [1.573, 7.647, -4.994], [1.573, 5.681, -4.994], [1.573, 2.55, -4.994], [1.573, 0.584, -4.994], [4.718, 7.647, -4.994], [4.718, 5.681, -4.994], [4.718, 2.55, -4.994], [4.718, 0.584, -4.994], [4.718, 0.012, -3.178], [4.718, 8.314, -3.178], [4.718, 5.109, -3.178], [4.718, 3.217, -3.178], [1.573, 0.012, -3.178], [1.573, 8.314, -3.178], [1.573, 5.109, -3.178], [1.573, 3.217, -3.178], [3.145, 7.647, -2.27], [3.145, 5.681, -2.27], [3.145, 2.55, -2.27], [3.145, 0.584, -2.27], [0.0, 7.647, -2.27], [0.0, 5.681, -2.27], [0.0, 2.55, -2.27], [0.0, 0.584, -2.27], [0.0, 0.012, -0.454], [0.0, 8.314, -0.454], [0.0, 5.109, -0.454], [0.0, 3.217, -0.454], [3.145, 0.012, -0.454], [3.145, 8.314, -0.454], [3.145, 5.109, -0.454], [3.145, 3.217, -0.454], [4.718, 7.647, 0.454], [4.718, 5.681, 0.454], [4.718, 2.55, 0.454], [4.718, 0.584, 0.454], [1.573, 7.647, 0.454], [1.573, 5.681, 0.454], [1.573, 2.55, 0.454], [1.573, 0.584, 0.454], [1.573, 0.012, 2.27], [1.573, 8.314, 2.27], [1.573, 5.109, 2.27], [1.573, 3.217, 2.27], [4.718, 0.012, 2.27], [4.718, 8.314, 2.27], [4.718, 5.109, 2.27], [4.718, 3.217, 2.27], [0.0, 7.647, 3.178], [0.0, 5.681, 3.178], [0.0, 2.55, 3.178], [0.0, 0.584, 3.178], [3.145, 7.647, 3.178], [3.145, 5.681, 3.178], [3.145, 2.55, 3.178], [3.145, 0.584, 3.178], [3.145, 0.012, 4.994], [3.145, 8.314, 4.994], [3.145, 5.109, 4.994], [3.145, 3.217, 4.994], [0.0, 0.012, 4.994], [0.0, 8.314, 4.994], [0.0, 5.109, 4.994], [0.0, 3.217, 4.994], [1.575, 7.647, 5.897], [1.574, 5.684, 5.905], [1.574, 2.552, 5.896], [1.573, 0.588, 5.902], [4.717, 7.649, 5.896], [4.716, 5.686, 5.9], [4.716, 2.549, 5.893], [4.716, 0.587, 5.902], [4.716, 5.114, 7.712], [1.576, 10.21, 7.715], [4.715, 10.212, 7.718], [1.577, 5.116, 7.724], [4.711, 3.218, 7.712], [1.581, 8.314, 7.719], [4.716, 8.318, 7.719], [1.575, 3.22, 7.72], [6.286, 5.688, 8.612], [6.29, 0.588, 8.611], [6.287, 2.542, 8.588], [6.292, 7.642, 8.595], [3.143, 0.587, 8.632], [3.152, 5.686, 8.636], [3.145, 2.545, 8.611], [3.152, 7.644, 8.616], [6.254, 3.241, 10.411], [0.029, 8.332, 10.424], [6.267, 5.125, 10.444], [0.013, 10.22, 10.446], [3.166, 3.234, 10.457], [3.138, 8.33, 10.465], [3.13, 10.22, 10.478], [3.172, 5.12, 10.48], [1.562, 0.692, 11.247], [1.55, 2.601, 11.248], [1.566, 5.643, 11.272], [1.579, 7.565, 11.269], [4.727, 5.775, 11.293], [4.72, 2.467, 11.276], [4.72, 0.555, 11.3], [4.74, 7.694, 11.296], [1.28, 4.728, 13.295], [5.059, 9.773, 13.3], [1.259, 1.077, 13.374], [5.004, 6.165, 13.436], [1.186, 8.067, 13.621], [5.088, 2.996, 13.632], [2.712, 2.919, 14.232], [2.826, 9.673, 14.292], [2.737, 6.376, 14.337], [5.588, 8.047, 15.071], [5.842, 1.21, 15.115], [5.931, 4.66, 15.193], [1.976, 4.588, 16.191], [1.938, 1.267, 16.194], [4.322, 6.279, 16.305], [4.303, 9.812, 16.325], [1.94, 8.055, 16.366], [4.37, 2.928, 16.377], [0.468, 6.333, 17.35], [0.441, 9.742, 17.348], [0.453, 2.925, 17.364], [3.576, 4.613, 18.127], [3.625, 8.028, 18.142], [3.55, 1.259, 18.136], [1.201, 4.628, 19.195], [1.188, 8.024, 19.249], [1.197, 1.249, 19.217], [5.096, 6.302, 19.245], [5.086, 9.765, 19.236], [5.097, 2.929, 19.278], [2.717, 6.315, 20.326], [2.665, 9.731, 20.344], [2.724, 2.955, 20.348], [5.84, 4.621, 21.109], [5.798, 8.018, 21.101], [5.842, 1.248, 21.13]]}, "structure_relaxed_in_r2scan": {"lattice_angstrom": [[6.291, 0.0, 0.0], [0.0, 10.195, 0.0], [1.533, 4.203, 38.547]], "species": ["Pd", "Pd", "Pd", "Pd", "Pd", "Pd", "Ge", "Ge", "Ge", "Ge", "Ge", "Ge", "Pd", "Pd", "Pd", "Pd", "Pd", "Pd", "N", "N", "N", "N", "Al", "Al", "Al", "Al", "Ga", "Ga", "Ga", "Ga", "N", "N", "N", "N", "N", "N", "Al", "N", "Al", "N", "Al", "Al", "N", "N", "N", "N", "Ga", "Ga", "Ga", "Ga", "Al", "N", "Al", "N", "Al", "N", "Al", "N", "Ga", "N", "Ga", "N", "Ga", "N", "Ga", "N", "Al", "N", "Al", "N", "Al", "N", "Al", "N", "Ga", "N", "Ga", "N", "Ga", "N", "Ga", "N", "Al", "N", "Al", "N", "Al", "N", "Al", "N", "Ga", "N", "Ga", "N", "Ga", "N", "Ga", "N", "Al", "N", "Al", "N", "Al", "N", "Al", "N", "Ga", "N", "Ga", "N", "Ga", "N", "Ga", "N", "Al", "N", "Al", "N", "Al", "N", "Al", "N", "Ga", "N", "Ga", "N", "Ga", "N", "Ga", "N", "Al", "Al", "Al", "Al", "N", "N", "N", "N", "N", "N", "Ga", "Ga", "N", "N", "Ga", "Ga", "N", "N", "Al", "Al", "N", "N", "Al", "Al", "N", "Ga", "N", "Ga", "N", "Ga", "N", "Ga", "Pd", "Pd", "Pd", "Pd", "Pd", "Pd", "Ge", "Ge", "Ge", "Ge", "Ge", "Ge", "Pd", "Pd", "Pd", "Pd", "Pd", "Pd", "Ge", "Ge", "Ge", "Ge", "Ge", "Ge", "Pd", "Pd", "Pd", "Pd", "Pd", "Pd", "Ge", "Ge", "Ge", "Ge", "Ge", "Ge"], "cartesian_positions_angstrom": [[0.397, 0.437, -16.392], [2.798, 5.52, -16.4], [0.431, 7.255, -16.356], [0.403, 3.78, -16.368], [2.826, 8.943, -16.246], [2.775, 2.096, -16.241], [5.104, 2.143, -15.237], [5.362, 5.516, -15.157], [5.254, 8.892, -15.099], [1.977, 3.893, -14.395], [1.892, 7.164, -14.342], [2.065, 0.389, -14.314], [5.986, 0.529, -13.63], [3.512, 5.585, -13.612], [5.993, 3.7, -13.47], [3.504, 8.757, -13.411], [5.964, 7.088, -13.293], [3.44, 2.203, -13.346], [6.285, 8.251, -11.371], [3.162, 3.157, -11.352], [6.282, 3.305, -11.344], [3.16, 8.405, -11.294], [6.261, 5.157, -11.26], [3.164, 10.237, -11.214], [6.276, 10.103, -11.247], [3.15, 5.018, -11.236], [1.59, 7.656, -10.516], [1.546, 2.564, -10.525], [4.704, 7.654, -10.469], [4.752, 2.565, -10.473], [1.549, 0.6, -10.44], [1.583, 5.695, -10.437], [4.746, 0.607, -10.387], [4.688, 5.698, -10.378], [1.574, 8.305, -8.653], [1.57, 3.206, -8.66], [1.571, 10.197, -8.605], [4.72, 8.308, -8.623], [1.569, 5.1, -8.608], [4.723, 3.209, -8.626], [4.723, 10.196, -8.577], [4.715, 5.098, -8.576], [3.141, 0.585, -7.713], [0.004, 5.682, -7.708], [3.136, 5.681, -7.704], [0.007, 0.585, -7.703], [3.141, 2.55, -7.735], [0.006, 7.646, -7.729], [3.141, 7.646, -7.726], [0.007, 2.549, -7.724], [3.143, 0.008, -5.894], [3.144, 8.309, -5.907], [3.143, 5.103, -5.892], [3.144, 3.208, -5.912], [0.002, 0.005, -5.891], [0.002, 8.307, -5.908], [0.002, 5.105, -5.893], [0.002, 3.211, -5.906], [1.573, 7.647, -4.994], [1.573, 5.681, -4.994], [1.573, 2.55, -4.994], [1.573, 0.584, -4.994], [4.718, 7.647, -4.994], [4.718, 5.681, -4.994], [4.718, 2.55, -4.994], [4.718, 0.584, -4.994], [4.718, 0.012, -3.178], [4.718, 8.314, -3.178], [4.718, 5.109, -3.178], [4.718, 3.217, -3.178], [1.573, 0.012, -3.178], [1.573, 8.314, -3.178], [1.573, 5.109, -3.178], [1.573, 3.217, -3.178], [3.145, 7.647, -2.27], [3.145, 5.681, -2.27], [3.145, 2.55, -2.27], [3.145, 0.584, -2.27], [0.0, 7.647, -2.27], [0.0, 5.681, -2.27], [0.0, 2.55, -2.27], [0.0, 0.584, -2.27], [0.0, 0.012, -0.454], [0.0, 8.314, -0.454], [0.0, 5.109, -0.454], [0.0, 3.217, -0.454], [3.145, 0.012, -0.454], [3.145, 8.314, -0.454], [3.145, 5.109, -0.454], [3.145, 3.217, -0.454], [4.718, 7.647, 0.454], [4.718, 5.681, 0.454], [4.718, 2.55, 0.454], [4.718, 0.584, 0.454], [1.573, 7.647, 0.454], [1.573, 5.681, 0.454], [1.573, 2.55, 0.454], [1.573, 0.584, 0.454], [1.573, 0.012, 2.27], [1.573, 8.314, 2.27], [1.573, 5.109, 2.27], [1.573, 3.217, 2.27], [4.718, 0.012, 2.27], [4.718, 8.314, 2.27], [4.718, 5.109, 2.27], [4.718, 3.217, 2.27], [0.0, 7.647, 3.178], [0.0, 5.681, 3.178], [0.0, 2.55, 3.178], [0.0, 0.584, 3.178], [3.145, 7.647, 3.178], [3.145, 5.681, 3.178], [3.145, 2.55, 3.178], [3.145, 0.584, 3.178], [3.145, 0.012, 4.994], [3.145, 8.314, 4.994], [3.145, 5.109, 4.994], [3.145, 3.217, 4.994], [0.0, 0.012, 4.994], [0.0, 8.314, 4.994], [0.0, 5.109, 4.994], [0.0, 3.217, 4.994], [1.575, 7.647, 5.898], [1.574, 5.686, 5.901], [1.574, 2.552, 5.897], [1.574, 0.591, 5.896], [4.717, 7.649, 5.898], [4.717, 5.688, 5.897], [4.716, 2.549, 5.895], [4.717, 0.589, 5.898], [4.716, 5.117, 7.712], [1.577, 10.212, 7.71], [4.715, 10.214, 7.715], [1.578, 5.119, 7.722], [4.712, 3.221, 7.714], [1.584, 8.316, 7.717], [4.718, 8.319, 7.72], [1.578, 3.223, 7.72], [6.288, 5.694, 8.601], [6.292, 0.596, 8.594], [6.29, 2.547, 8.592], [6.295, 7.644, 8.6], [3.143, 0.594, 8.618], [3.152, 5.691, 8.627], [3.145, 2.548, 8.618], [3.154, 7.646, 8.625], [6.262, 3.254, 10.412], [0.039, 8.341, 10.419], [6.271, 5.142, 10.437], [0.018, 10.227, 10.427], [3.167, 3.246, 10.459], [3.141, 8.339, 10.46], [3.127, 10.226, 10.465], [3.172, 5.136, 10.478], [1.562, 0.708, 11.218], [1.555, 2.609, 11.276], [1.567, 5.662, 11.256], [1.585, 7.574, 11.284], [4.732, 5.807, 11.256], [4.725, 2.471, 11.266], [4.723, 0.575, 11.25], [4.747, 7.725, 11.335], [1.289, 4.68, 13.278], [5.061, 9.674, 13.209], [1.255, 1.038, 13.364], [4.982, 6.123, 13.409], [1.209, 8.113, 13.646], [5.052, 2.99, 13.648], [2.674, 2.892, 14.301], [2.867, 9.672, 14.343], [2.719, 6.376, 14.348], [5.581, 8.049, 15.064], [5.817, 1.174, 15.107], [5.925, 4.646, 15.19], [1.957, 4.594, 16.217], [1.932, 1.257, 16.21], [4.329, 6.29, 16.296], [4.307, 9.771, 16.382], [1.941, 8.036, 16.389], [4.343, 2.927, 16.372], [0.455, 6.326, 17.371], [0.427, 9.732, 17.37], [0.434, 2.913, 17.378], [3.577, 4.617, 18.14], [3.618, 8.013, 18.171], [3.553, 1.264, 18.152], [1.193, 4.608, 19.212], [1.19, 8.005, 19.253], [1.178, 1.25, 19.236], [5.092, 6.294, 19.263], [5.074, 9.758, 19.286], [5.081, 2.935, 19.308], [2.698, 6.298, 20.364], [2.654, 9.733, 20.353], [2.704, 2.935, 20.391], [5.833, 4.624, 21.138], [5.801, 8.018, 21.11], [5.848, 1.23, 21.172]]}}, {"contact_face": "(100)", "contact_strains_percent": [1.7, -5.9], "area_angstrom2": 64.1, "formula": "Al36Ga36Ge25N72Pd30", "electron_barrier_eV": 2.07, "hole_barrier_eV": 2.12, "interface_energy_J_per_m2": 1.93, "rough_electron_barrier_at_the_opposite_face_eV": 2.09, "k_mesh": [4, 4, 1], "largest_force_eV_per_angstrom": 0.092, "relaxation_settled": true, "thickest_mixed_layer_angstrom": 0.0, "contact_atoms": 55, "contact_atoms_over_3.6_angstrom_from_the_semiconductors": 37, "structure_from_the_learned_potential": {"lattice_angstrom": [[3.145, 5.098, 0.0], [-9.436, 5.098, 0.0], [1.102, -0.792, 38.678]], "species": ["Pd", "Pd", "Pd", "Pd", "Pd", "Pd", "Ge", "Ge", "Ge", "Ge", "Ge", "Ge", "Pd", "Pd", "Pd", "Pd", "Pd", "Pd", "N", "N", "N", "N", "Al", "Al", "Al", "Al", "Ga", "Ga", "Ga", "Ga", "N", "N", "N", "N", "N", "N", "N", "N", "Al", "Al", "Al", "Al", "N", "Ga", "N", "N", "N", "Ga", "Ga", "Ga", "Al", "N", "Al", "N", "Al", "N", "Al", "N", "Ga", "N", "Ga", "N", "Ga", "N", "Ga", "N", "Al", "N", "Al", "N", "Al", "N", "Al", "N", "Ga", "N", "Ga", "N", "Ga", "N", "Ga", "N", "Al", "N", "Al", "N", "Al", "N", "Al", "N", "Ga", "N", "Ga", "N", "Ga", "N", "Ga", "N", "Al", "N", "Al", "N", "Al", "N", "Al", "N", "Ga", "N", "Ga", "N", "Ga", "N", "Ga", "N", "Al", "N", "Al", "N", "Al", "N", "Al", "N", "Ga", "N", "Ga", "N", "Ga", "N", "Ga", "N", "Al", "Al", "Al", "Al", "N", "N", "N", "N", "N", "N", "Ga", "Ga", "N", "N", "Ga", "Ga", "Al", "Al", "N", "N", "N", "Al", "Al", "N", "N", "N", "Ga", "N", "Ga", "N", "Ga", "Ga", "Ge", "Pd", "Pd", "Pd", "Pd", "Pd", "Pd", "Ge", "Ge", "Ge", "Ge", "Ge", "Ge", "Pd", "Pd", "Pd", "Pd", "Pd", "Pd", "Ge", "Ge", "Ge", "Ge", "Ge", "Ge", "Pd", "Pd", "Pd", "Pd", "Pd", "Pd", "Ge", "Ge", "Ge", "Ge", "Ge", "Ge"], "cartesian_positions_angstrom": [[-2.91, 6.112, -16.47], [-5.95, 7.897, -16.323], [-0.078, 0.512, -16.267], [-6.414, 3.837, -16.297], [0.391, 4.46, -16.229], [-3.218, 2.146, -16.238], [-1.941, 4.131, -15.196], [-5.22, 5.788, -15.163], [1.354, 2.462, -15.087], [-1.956, 7.348, -14.488], [-5.147, 9.17, -14.293], [1.138, 5.748, -14.148], [-3.309, 5.532, -13.66], [-0.176, 3.778, -13.47], [0.277, 1.025, -13.435], [-6.023, 4.22, -13.458], [-2.981, 2.758, -13.416], [-6.248, 7.151, -13.379], [-6.301, 8.242, -11.408], [-0.012, 3.232, -11.371], [-3.136, 8.417, -11.357], [-3.136, 3.184, -11.328], [-6.294, 10.092, -11.24], [-0.008, 5.071, -11.197], [-3.159, 5.042, -11.212], [-6.286, 5.156, -11.164], [-4.691, 7.683, -10.524], [-7.874, 7.638, -10.509], [-1.605, 7.668, -10.509], [-1.559, 2.529, -10.48], [-1.58, 5.706, -10.432], [1.574, 5.671, -10.427], [-7.9, 5.691, -10.392], [-4.692, 5.729, -10.379], [1.567, 3.204, -8.659], [-4.718, 8.309, -8.654], [-1.566, 3.208, -8.65], [-4.719, 3.211, -8.65], [-1.574, 5.102, -8.589], [1.572, 5.09, -8.585], [-7.87, 5.096, -8.573], [-4.713, 5.104, -8.572], [-0.0, 5.681, -7.717], [-6.289, 7.647, -7.738], [-6.293, 5.681, -7.706], [-0.008, 0.582, -7.704], [-3.139, 5.682, -7.703], [-3.148, 2.553, -7.733], [-3.147, 7.652, -7.73], [0.002, 2.548, -7.724], [-3.143, 5.104, -5.888], [-3.145, 3.209, -5.912], [0.0, 5.107, -5.892], [0.0, 3.212, -5.91], [-6.291, 5.105, -5.888], [-3.146, 8.308, -5.909], [-0.001, 0.005, -5.888], [-6.292, 8.306, -5.914], [-4.718, 2.55, -4.994], [-1.573, 5.681, -4.994], [-1.573, 2.55, -4.994], [1.573, 5.681, -4.994], [-4.718, 7.647, -4.994], [-4.718, 5.681, -4.994], [1.573, 2.55, -4.994], [-7.864, 5.681, -4.994], [-1.573, 5.109, -3.178], [-1.573, 3.217, -3.178], [1.573, 5.109, -3.178], [1.573, 3.217, -3.178], [-4.718, 5.109, -3.178], [-4.718, 3.217, -3.178], [-7.864, 5.109, -3.178], [-4.718, 8.314, -3.178], [-3.145, 2.55, -2.27], [0.0, 5.681, -2.27], [0.0, 2.55, -2.27], [0.0, 0.584, -2.27], [-3.145, 7.647, -2.27], [-3.145, 5.681, -2.27], [-6.291, 7.647, -2.27], [-6.291, 5.681, -2.27], [0.0, 5.109, -0.454], [0.0, 3.217, -0.454], [0.0, 0.012, -0.454], [-6.291, 8.314, -0.454], [-3.145, 5.109, -0.454], [-3.145, 3.217, -0.454], [-6.291, 5.109, -0.454], [-3.145, 8.314, -0.454], [-1.573, 2.55, 0.454], [1.573, 5.681, 0.454], [1.573, 2.55, 0.454], [-7.864, 5.681, 0.454], [-4.718, 2.55, 0.454], [-1.573, 5.681, 0.454], [-4.718, 7.647, 0.454], [-4.718, 5.681, 0.454], [1.573, 5.109, 2.27], [1.573, 3.217, 2.27], [-7.864, 5.109, 2.27], [-4.718, 8.314, 2.27], [-1.573, 5.109, 2.27], [-1.573, 3.217, 2.27], [-4.718, 5.109, 2.27], [-4.718, 3.217, 2.27], [0.0, 2.55, 3.178], [0.0, 0.584, 3.178], [-6.291, 7.647, 3.178], [-6.291, 5.681, 3.178], [-3.145, 2.55, 3.178], [0.0, 5.681, 3.178], [-3.145, 7.647, 3.178], [-3.145, 5.681, 3.178], [0.0, 0.012, 4.994], [-6.291, 8.314, 4.994], [-6.291, 5.109, 4.994], [-3.145, 8.314, 4.994], [0.0, 5.109, 4.994], [0.0, 3.217, 4.994], [-3.145, 5.109, 4.994], [-3.145, 3.217, 4.994], [1.572, 2.552, 5.894], [-7.857, 5.686, 5.89], [-4.715, 7.645, 5.9], [-4.718, 5.682, 5.913], [-1.576, 2.555, 5.897], [1.569, 5.689, 5.89], [-4.717, 2.554, 5.905], [-1.577, 5.687, 5.905], [-7.842, 5.108, 7.688], [1.563, 5.119, 7.692], [-1.586, 5.12, 7.719], [-4.713, 5.111, 7.731], [-1.584, 3.224, 7.72], [1.573, 3.224, 7.718], [-4.717, 3.216, 7.735], [-4.709, 8.309, 7.734], [0.015, 0.602, 8.539], [-0.009, 5.689, 8.611], [-6.295, 7.63, 8.6], [-0.009, 2.562, 8.602], [-6.292, 5.676, 8.636], [-3.15, 5.683, 8.658], [-3.142, 2.554, 8.636], [-3.133, 7.642, 8.637], [-6.238, 10.217, 10.302], [-0.038, 5.108, 10.42], [-0.014, 3.228, 10.436], [-6.299, 8.34, 10.434], [-3.148, 3.221, 10.476], [-6.279, 5.124, 10.485], [-3.145, 5.116, 10.51], [-3.111, 8.335, 10.498], [1.611, 5.713, 11.119], [-7.884, 5.707, 11.262], [-4.716, 7.666, 11.243], [-4.726, 5.762, 11.305], [-7.88, 7.626, 11.31], [-1.566, 5.678, 11.348], [-1.543, 7.587, 11.386], [-1.566, 2.611, 11.405], [2.026, 5.153, 12.846], [-5.071, 6.367, 13.416], [-8.124, 5.333, 13.437], [-1.975, 4.813, 13.459], [-4.726, 3.624, 13.646], [1.034, 3.081, 13.713], [-1.764, 2.116, 13.882], [-2.884, 6.853, 14.424], [-6.041, 8.357, 14.437], [0.079, 5.176, 14.715], [-6.209, 5.052, 15.171], [-3.049, 3.517, 15.432], [0.118, 1.646, 15.473], [-4.79, 6.965, 16.306], [-8.38, 4.665, 16.37], [-1.784, 5.443, 16.495], [1.441, 3.659, 16.49], [-5.348, 3.12, 16.528], [-2.157, 1.42, 16.636], [-4.022, 5.021, 17.612], [-7.07, 6.679, 17.486], [-0.809, 3.377, 17.617], [-0.85, 6.759, 18.402], [-4.051, 8.372, 18.266], [2.358, 5.022, 18.311], [-2.158, 4.751, 19.394], [-5.347, 6.491, 19.43], [1.054, 3.052, 19.425], [-4.958, 3.684, 19.471], [-7.99, 5.343, 19.404], [-1.671, 1.945, 19.496], [-3.077, 6.794, 20.496], [-6.17, 8.542, 20.577], [0.145, 5.079, 20.551], [-3.076, 3.346, 21.261], [-6.201, 5.116, 21.331], [0.156, 1.717, 21.317]]}, "structure_relaxed_in_r2scan": {"lattice_angstrom": [[3.145, 5.098, 0.0], [-9.436, 5.098, 0.0], [1.126, -0.801, 38.712]], "species": ["Pd", "Pd", "Pd", "Pd", "Pd", "Pd", "Ge", "Ge", "Ge", "Ge", "Ge", "Ge", "Pd", "Pd", "Pd", "Pd", "Pd", "Pd", "N", "N", "N", "N", "Al", "Al", "Al", "Al", "Ga", "Ga", "Ga", "Ga", "N", "N", "N", "N", "N", "N", "N", "N", "Al", "Al", "Al", "Al", "N", "Ga", "N", "N", "N", "Ga", "Ga", "Ga", "Al", "N", "Al", "N", "Al", "N", "Al", "N", "Ga", "N", "Ga", "N", "Ga", "N", "Ga", "N", "Al", "N", "Al", "N", "Al", "N", "Al", "N", "Ga", "N", "Ga", "N", "Ga", "N", "Ga", "N", "Al", "N", "Al", "N", "Al", "N", "Al", "N", "Ga", "N", "Ga", "N", "Ga", "N", "Ga", "N", "Al", "N", "Al", "N", "Al", "N", "Al", "N", "Ga", "N", "Ga", "N", "Ga", "N", "Ga", "N", "Al", "N", "Al", "N", "Al", "N", "Al", "N", "Ga", "N", "Ga", "N", "Ga", "N", "Ga", "N", "Al", "Al", "Al", "Al", "N", "N", "N", "N", "N", "N", "Ga", "Ga", "N", "N", "Ga", "Ga", "Al", "Al", "N", "N", "N", "Al", "Al", "N", "N", "N", "Ga", "N", "Ga", "N", "Ga", "Ga", "Ge", "Pd", "Pd", "Pd", "Pd", "Pd", "Pd", "Ge", "Ge", "Ge", "Ge", "Ge", "Ge", "Pd", "Pd", "Pd", "Pd", "Pd", "Pd", "Ge", "Ge", "Ge", "Ge", "Ge", "Ge", "Pd", "Pd", "Pd", "Pd", "Pd", "Pd", "Ge", "Ge", "Ge", "Ge", "Ge", "Ge"], "cartesian_positions_angstrom": [[-2.91, 6.15, -16.45], [-5.942, 7.938, -16.338], [-0.081, 0.561, -16.278], [-6.38, 3.863, -16.316], [0.379, 4.486, -16.242], [-3.177, 2.186, -16.226], [-1.934, 4.179, -15.179], [-5.254, 5.824, -15.172], [1.388, 2.497, -15.084], [-1.937, 7.358, -14.489], [-5.169, 9.191, -14.298], [1.16, 5.784, -14.174], [-3.33, 5.559, -13.667], [-0.161, 3.795, -13.468], [0.296, 1.069, -13.451], [-6.028, 4.226, -13.469], [-2.986, 2.785, -13.389], [-6.203, 7.137, -13.326], [-6.299, 8.245, -11.383], [-0.006, 3.236, -11.368], [-3.132, 8.437, -11.341], [-3.135, 3.182, -11.294], [-6.296, 10.095, -11.283], [-0.011, 5.08, -11.205], [-3.167, 5.032, -11.235], [-6.283, 5.178, -11.185], [-4.685, 7.69, -10.516], [-7.872, 7.642, -10.499], [-1.611, 7.669, -10.503], [-1.551, 2.529, -10.478], [-1.59, 5.699, -10.433], [1.578, 5.668, -10.428], [-7.905, 5.69, -10.396], [-4.684, 5.729, -10.373], [1.568, 3.203, -8.644], [-4.716, 8.308, -8.641], [-1.563, 3.206, -8.641], [-4.718, 3.207, -8.639], [-1.576, 5.101, -8.597], [1.575, 5.09, -8.594], [-7.872, 5.096, -8.585], [-4.714, 5.103, -8.58], [0.0, 5.68, -7.717], [-6.288, 7.645, -7.736], [-6.294, 5.681, -7.706], [-0.008, 0.582, -7.702], [-3.139, 5.68, -7.7], [-3.145, 2.548, -7.733], [-3.147, 7.649, -7.727], [0.004, 2.546, -7.72], [-3.144, 5.103, -5.89], [-3.144, 3.208, -5.909], [-0.0, 5.106, -5.895], [0.0, 3.212, -5.904], [-6.292, 5.105, -5.891], [-3.145, 8.309, -5.904], [-0.001, 0.004, -5.89], [-6.291, 8.306, -5.909], [-4.718, 2.55, -4.994], [-1.573, 5.681, -4.994], [-1.573, 2.55, -4.994], [1.573, 5.681, -4.994], [-4.718, 7.647, -4.994], [-4.718, 5.681, -4.994], [1.573, 2.55, -4.994], [-7.864, 5.681, -4.994], [-1.573, 5.109, -3.178], [-1.573, 3.217, -3.178], [1.573, 5.109, -3.178], [1.573, 3.217, -3.178], [-4.718, 5.109, -3.178], [-4.718, 3.217, -3.178], [-7.864, 5.109, -3.178], [-4.718, 8.314, -3.178], [-3.145, 2.55, -2.27], [0.0, 5.681, -2.27], [0.0, 2.55, -2.27], [0.0, 0.584, -2.27], [-3.145, 7.647, -2.27], [-3.145, 5.681, -2.27], [-6.291, 7.647, -2.27], [-6.291, 5.681, -2.27], [0.0, 5.109, -0.454], [0.0, 3.217, -0.454], [0.0, 0.012, -0.454], [-6.291, 8.314, -0.454], [-3.145, 5.109, -0.454], [-3.145, 3.217, -0.454], [-6.291, 5.109, -0.454], [-3.145, 8.314, -0.454], [-1.573, 2.55, 0.454], [1.573, 5.681, 0.454], [1.573, 2.55, 0.454], [-7.864, 5.681, 0.454], [-4.718, 2.55, 0.454], [-1.573, 5.681, 0.454], [-4.718, 7.647, 0.454], [-4.718, 5.681, 0.454], [1.573, 5.109, 2.27], [1.573, 3.217, 2.27], [-7.864, 5.109, 2.27], [-4.718, 8.314, 2.27], [-1.573, 5.109, 2.27], [-1.573, 3.217, 2.27], [-4.718, 5.109, 2.27], [-4.718, 3.217, 2.27], [0.0, 2.55, 3.178], [0.0, 0.584, 3.178], [-6.291, 7.647, 3.178], [-6.291, 5.681, 3.178], [-3.145, 2.55, 3.178], [0.0, 5.681, 3.178], [-3.145, 7.647, 3.178], [-3.145, 5.681, 3.178], [0.0, 0.012, 4.994], [-6.291, 8.314, 4.994], [-6.291, 5.109, 4.994], [-3.145, 8.314, 4.994], [0.0, 5.109, 4.994], [0.0, 3.217, 4.994], [-3.145, 5.109, 4.994], [-3.145, 3.217, 4.994], [1.572, 2.551, 5.895], [-7.859, 5.687, 5.885], [-4.715, 7.645, 5.903], [-4.718, 5.684, 5.905], [-1.576, 2.554, 5.898], [1.568, 5.69, 5.884], [-4.718, 2.553, 5.907], [-1.576, 5.688, 5.899], [-7.85, 5.107, 7.688], [1.558, 5.116, 7.69], [-1.588, 5.118, 7.717], [-4.716, 5.112, 7.726], [-1.588, 3.222, 7.718], [1.569, 3.22, 7.716], [-4.722, 3.216, 7.734], [-4.714, 8.308, 7.734], [0.004, 0.602, 8.532], [-0.009, 5.69, 8.602], [-6.3, 7.629, 8.607], [-0.014, 2.558, 8.605], [-6.296, 5.678, 8.618], [-3.152, 5.683, 8.64], [-3.148, 2.552, 8.64], [-3.138, 7.639, 8.644], [-6.252, 10.224, 10.303], [-0.047, 5.11, 10.418], [-0.024, 3.229, 10.43], [-6.313, 8.345, 10.436], [-3.161, 3.219, 10.473], [-6.288, 5.128, 10.472], [-3.156, 5.118, 10.497], [-3.122, 8.339, 10.497], [1.601, 5.716, 11.132], [-7.89, 5.716, 11.215], [-4.73, 7.675, 11.256], [-4.737, 5.776, 11.266], [-7.892, 7.627, 11.325], [-1.579, 5.678, 11.321], [-1.559, 7.58, 11.395], [-1.575, 2.629, 11.419], [2.001, 5.131, 12.87], [-4.997, 6.315, 13.404], [-8.141, 5.326, 13.397], [-1.984, 4.825, 13.481], [-4.65, 3.589, 13.661], [1.01, 3.067, 13.714], [-1.796, 2.134, 13.87], [-2.864, 6.883, 14.465], [-6.028, 8.323, 14.384], [0.081, 5.181, 14.73], [-6.21, 5.007, 15.102], [-2.998, 3.548, 15.463], [0.091, 1.63, 15.443], [-4.845, 6.996, 16.33], [-8.373, 4.684, 16.359], [-1.742, 5.455, 16.531], [1.443, 3.636, 16.473], [-5.312, 3.13, 16.553], [-2.151, 1.431, 16.627], [-3.997, 5.059, 17.616], [-7.077, 6.666, 17.507], [-0.794, 3.389, 17.614], [-0.82, 6.774, 18.423], [-4.021, 8.412, 18.272], [2.375, 5.023, 18.278], [-2.101, 4.759, 19.431], [-5.316, 6.502, 19.427], [1.094, 3.074, 19.402], [-4.918, 3.698, 19.486], [-8.002, 5.367, 19.446], [-1.641, 1.948, 19.475], [-3.037, 6.804, 20.521], [-6.138, 8.551, 20.607], [0.18, 5.086, 20.604], [-3.018, 3.358, 21.278], [-6.161, 5.133, 21.357], [0.179, 1.757, 21.312]]}}], "notes_on_the_results": {"notes": ["the search could add or remove atoms at the chemical potentials given, as if from a reservoir, and the interface energy includes what that gained; had the two crystals been their only source, with pure elements left over or the alloy's proportions shifted, the same cells would give 2.13 J/m², or less if those elements reacted in turn"]}, "run_times": ["structure search with the learned potential PET-MAD, 3 runs (190 to 199 atoms): 671 to 850 s each on 16 vCPUs (AMD EPYC, Intel Xeon).", "r²SCAN relaxation in our DFT code, 3 runs (190 to 199 atoms): 416 to 580 s each on 16 vCPUs (Intel Xeon).", "r²SCAN single point in our DFT code (190 atoms): 1,370 s on 16 vCPUs (Intel Xeon).", "r²SCAN single point in our DFT code, 2 runs (198 to 199 atoms): 554 to 575 s each on 16 vCPUs (Intel Xeon)."]}